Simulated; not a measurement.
{"formula": "Ti2O3", "space_group": "R-3c", "property": "relaxed structure and ground state", "method": {"name": "MS2", "program": "VASP 6.6.1", "in_general": "The crystal is relaxed with density functional theory in VASP, a plane-wave PAW code, using MS2, a meta-GGA functional, with spin. DFT starts from a learned potential's guess (PET-MAD or PET-OMat) where that lies near the starting structure, and from the starting structure too where the guess goes far. A few collinear magnetic orders are tried wherever a moment survives, and the relaxation keeps the starting symmetry unless such an order lowers it. All this is at 0 K, for perfectly ordered crystals, without zero-point energy, spin–orbit coupling, a Hubbard U or long-range dispersion forces. VASP gives the energies, forces and stresses, and our own optimiser moves the atoms and the cell, with the stress corrected for the finite cutoff. In our tests, runs on one structure settled in states up to 0.17 eV per atom apart, and volumes were up to 8% too small."}, "structure": {"cell": {"a": 5.1, "c": 13.724}, "sites": [["Ti", "12c", 0, 0, 0.1566], ["O", "18e", 0.3153, 0, 0.25]], "relaxed_in": "MS2", "starting_structure": "a measured one from the Crystallography Open Database", "before_relaxation": {"space_group": "R-3c", "cell": {"a": 5.149, "c": 13.642}, "sites": [["Ti", "12c", 0, 0, 0.155], ["O", "18e", 0.317, 0, 0.25]]}}, "values": {"volume_Å3_per_atom": 10.31, "density_g_per_cm3": 4.63, "formation_energy_eV_per_atom": -3.017, "band_gap_eV": 0.0, "magnetic_order": "none"}, "measured": ["Measured at an unlisted temperature: a = 5.149 Å and c = 13.642 Å (Zeitschrift für Kristallographie 117, 235, 1962; COD 9008082). The relaxed volume is 1.3% smaller. In the measured cell, the relaxed fractional coordinates put every atom within 0.03 Å of its measured place."], "notes_on_the_results": {"notes": ["Relaxed Ti₂O₃: space group R-3c, 10 atoms in the primitive cell, 10.31 Å³ per atom, 4.63 g/cm³", "Neighbours: Ti has 6 O (3 at 2.02 and 3 at 2.06 Å) and 1 Ti at 2.56 Å [TiO₆ octahedron, angles 85 to 97°]. O has 4 Ti (2 at 2.02 and 2 at 2.06 Å).", "Formation energy: −3.017 eV per atom, from hcp Ti (space group P6_3/mmc) and O₂ molecules.", "Magnetism: no moments. No lower state came from starting with parallel or opposed spins.", "Band gap (MS2): none, as the valence and conduction bands overlap, by at least 0.22 eV. The density of states at the Fermi level, averaged over about 0.1 eV, is 0.14 per eV per atom."]}, "run_times": {"this_calculation": ["VASP, MS2 single point, 8 runs (10 atoms): from 60 s (5×5×5 k-mesh, light settings) to 3.8 min (448 k-points) on 4 vCPUs (Intel Xeon), summing to 16 min.", "VASP, MS2 single point, 2 runs (20 atoms, 64 k-points, spin-polarised, light settings): 4.3 to 5.9 min each on 16 vCPUs (AMD EPYC).", "The learned potential PET-OMat, finite-difference Hessian to precondition DFT's relaxation (10 atoms): 13 s on 4 vCPUs (AMD EPYC).", "VASP, MS2 relaxation (10 atoms, 6×6×6 k-mesh, 4 steps): 5.2 min on 16 vCPUs (AMD EPYC).", "VASP, MS2 single point with band energies (10 atoms, 448 k-points, bands at 586 k-points): 9.4 min on 16 vCPUs (AMD EPYC).", "Together these used 7.7 vCPU-hours."]}}